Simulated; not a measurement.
{"formula": "CaHg2", "space_group": "P6/mmm", "property": "electron–phonon coupling and superconductivity", "method": {"name": "An attempt at harmonic phonons and their coupling to the electrons by linear response in PBEsol, with spin–orbit coupling, and then at the isotropic Eliashberg equations, with an assumed μ* of 0.13, the conventional value (arXiv:cond-mat/9604124), which we take at the phonons' root mean square energy", "program": "dft"}, "notes": ["The second relaxation has no spin–orbit coupling.", "It's in PBEsol since we don't run r²SCAN's linear response with spin–orbit coupling."], "caution": "Some of these results are doubtful; see the notes after them.", "structure": {"cell": {"a": 4.94, "c": 3.576}, "sites": [["Ca", "1a", 0, 0, 0], ["Hg", "2d", "1/3", "2/3", 0.5]], "relaxed_in": "r²SCAN", "starting_structure": "a calculated one from the Materials Project"}, "values": {"electron_phonon_coupling_lambda": null, "superconducting_temperature_K": null}, "ground_state": {"method": "r²SCAN", "program": "dft", "energy_above_hull_meV_per_atom": 0, "magnetic_order": "none"}, "notes_on_the_results": {"notes": ["No value is given. Its phonons are all real on one set of meshes, but weren't settled on earlier ones, and no wider mesh has confirmed them. There were 4 runs, in which the phonons' mesh, the k-points and the Fermi surface's mesh stood for supercells of the following widths. At 14, 28 and 84 Å, the softest phonons depended much on their interpolation, and λ was 0.50. At 18, 35 and 105 Å, some phonons came out imaginary between the calculated wavevectors. At 20, 39 and 98 Å, the softest phonons depended much on their interpolation, and λ was 0.99. At 25, 49 and 98 Å, λ was 0.50. No larger mesh was tried, by our limits on a calculation's memory and time.", "The run's numbers follow all the same. They may be far off.", "The DFT code relaxed the crystal again in PBEsol, where its volume is 3.5% smaller. Linear response gave its harmonic phonons and their coupling to the electrons, with spin–orbit coupling, on a mesh that stands for a supercell 25 Å wide. The electrons' smearing of 0.4 eV, with which the phonons were calculated, can hide a weak charge-density wave. For the sums over the Fermi surface, the phonons and their coupling were interpolated onto a much denser mesh.", "Coupling: λ = 0.50, with 0.42 states per eV per atom at PBEsol's Fermi level. The phonons that couple have a logarithmic mean of 5.3 meV and a root mean square of 9.0 meV, so λ⟨ω²⟩ = 41 meV². That product goes inversely as the mass of the atoms that move, so it weighs light atoms most, and compares the strength of scattering only between crystals of like masses. The highest phonon is 25.5 meV.", "Phonons under 4.7 meV give half of λ. By wavevector, the 39% of the zone that couples most strongly gives half. The three lowest of the 9 branches give 67%. By the atoms that move, Ca gives 0.09 and Hg gives 0.41.", "Transition: the isotropic Eliashberg equations give 0.35 K with an assumed repulsion of μ* = 0.13 at the phonons' root mean square energy, 0.61 K with 0.10 and 0.18 K with 0.16. McMillan's formula gives 0.45 K, and Allen and Dynes's 0.46 K.", "The anisotropic equations, which let the gap vary over the Fermi surface as it can in a clean crystal, and follow the density of states away from the Fermi level, give 0.48 K. At a quarter of that temperature, the middle 90% of the states at the Fermi level have gaps of 0.045 to 0.104 meV, a spread of 89% of their mean. With a transition under 1 K, that spread is unsure, and isn't among the values.", "The coupling makes the electrons 1 + λ = 1.50 times as heavy, and with that their heat capacity over the temperature is γ = 4.44 mJ/(mol K²) per formula unit. The bands alone give a plasma energy of E = 4.8 eV and a Fermi speed of v = 0.72 × 10⁶ m/s, in the mean over directions. Without defects, the London penetration depth is then ħc√(1 + λ)/E = 50 nm. Mitrović's fit gives a superconducting gap of Δ = 0.0536 meV for the isotropic transition, and so a coherence length of ħv/(πΔ(1 + λ)) = 1880 nm.", "With an eighth of the points on the mesh for the Fermi surface, λ comes out 4% higher, and the transition within 0.1 K. The full mesh's density of states is within 3% of the converged one. These numbers are from the run at 25, 49 and 98 Å."], "on_the_method": {"known_error": "In our tests on 11 heavy superconductors it gave 0.4 to 3.4 times the measured transition temperatures, and typically 0.8 times. Those runs had passed the checks that this one failed."}}, "run_times": {"this_property": ["PBEsol single point (3 atoms, 175 k-points): 5 s on 4 vCPUs (AMD EPYC).", "PBEsol relaxation, 2 runs (3 atoms): 9 s (704 k-points, 6 steps) and 13 s (3,724 k-points, 5 steps) on 4 vCPUs (AMD EPYC).", "PBEsol+SOC DFPT electron–phonon coupling with its ground state, Boltzmann resistivity and Eliashberg equations, 3 runs (3 atoms): from 3.8 min (288 k-points, 36-point q-mesh, 7,776-point fine k- and q-mesh) to 15 min (1,400 k-points, 175-point q-mesh, 11,200-point fine k- and q-mesh) on 60 vCPUs, summing to 23 min.", "PBEsol+SOC DFPT electron–phonon coupling with its ground state, Boltzmann resistivity and Eliashberg equations, completed despite an imaginary phonon (3 atoms, 640 k-points, 80-point q-mesh, 17,280-point fine k- and q-mesh): 4.2 min on 60 vCPUs (AMD EPYC).", "Together these used 28 vCPU-hours."]}}